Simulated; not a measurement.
{"formula": "HgS", "space_group": "Pmn2_1", "property": "relaxed structure and formation energy", "method": {"name": "r²SCAN+rVV10", "program": "dft"}, "notes": ["The values with spin–orbit coupling rest on a further run, with no atom moved. All the others leave it out.", "The hull is built from a list of measured and predicted phases of these elements, in the same method. Most of those were relaxed by a learned potential and then loosely by DFT, which in a few left the potential's cell as it was.", "A label such as Hg1 counts that element's sites, in the structure's order.", "Without spin–orbit coupling, a narrow gap in r²SCAN+rVV10 of a compound of Sb, Te, Hg or Tl can be too wide as well as too narrow."], "caution": "Some of these results are doubtful; see the notes after them.", "structure": {"cell": {"a": 11.382, "b": 3.986, "c": 6.278}, "sites": [["Hg", "2a", 0, -0.0986, 0], ["Hg", "4b", 0.1738, 0.2445, 0.4045], ["S", "2a", 0, 0.6007, 0.3512], ["S", "4b", 0.1759, 0.1744, -0.163]], "relaxed_in": "r²SCAN+rVV10", "before_relaxation": {"source": "a calculated one from the Alexandria database", "space_group": "Pmn2_1", "cell": {"a": 10.825, "b": 4.291, "c": 8.604}, "sites": [["Hg", "2a", 0, 0.0949, 0], ["Hg", "4b", 0.1679, 0.2576, 0.3845], ["S", "2a", 0, 0.5701, 0.2865], ["S", "4b", 0.2183, 0.1528, 0.0076]]}}, "values": {"formation_energy_eV_per_atom": -0.16, "energy_above_hull_meV_per_atom": 82, "cohesive_energy_eV_per_atom": 2.07, "band_gap_eV": 0.82, "gap_is_direct": false, "least_direct_gap_eV": 1.0, "density_g_per_cm3": 8.14, "volume_Å3_per_atom": 23.74, "magnetic_order": "none", "formation_energy_with_spin_orbit_eV_per_atom": -0.168, "band_gap_with_spin_orbit_eV": 0.81, "least_direct_gap_with_spin_orbit_eV": 0.99, "dimensions_of_bonding": 3, "is_polar": true, "nearest_neighbours_Å": {"Hg–S": 2.43}, "neighbours": {"Hg1": "3 S (2 at 2.50 and 1 at 2.51 Å) [HgS₃, with angles of 107 and 125°]", "Hg2": "5 S at 2.43 to 3.26 Å [1 more S at 3.57 Å]", "S1": "5 Hg (2 at 2.46, 1 at 2.51 and 2 at 3.26 Å)", "S2": "4 Hg at 2.43 to 2.91 Å"}, "shortest_distances_of_other_pairs_Å": {"Hg–Hg": 3.5}, "lowest_mixture_of_other_formulas": [{"formula": "Hg3S2", "space_group": "Fdd2", "share_of_atoms": 0.833, "formation_energy_eV_per_atom": -0.1, "structure_is_from": "Alexandria"}, {"formula": "S", "share_of_atoms": 0.167}], "energy_above_that_mixture_meV_per_atom": -76}, "measured": ["Measured on HgS (P3121): band gap 2.1 eV (red form).", "Measured on HgS (P3121): band gap 2.0 eV (red form).", "Measured on HgS (P3221): band gap 2.0 eV.", "Measured on HgS (hexagonal, P3121): band gap 2.0 eV (300 K).", "Measured on HgS (red HgS, P3121): band gap 2.1 eV.", "Measured on HgS (phase not stated): cohesive energy 398.3 kJ/mol (298 K).", "Measured on HgS (phase not stated): cohesive energy 391 kJ/mol (heats of formation).", "Measured on HgS (phase not stated): cohesive energy 398.3 kJ/mol (enthalpy of atomisation at 298 K).", "Measured on HgS (red, P3121): density 8.09 g/cm³ (298 K).", "Measured on HgS (cinnabar, P3121): density 8.1 g/cm³.", "Measured on HgS (α (cinnabar), P3121): formation enthalpy -58.2 kJ/mol (298 K).", "Measured on HgS (phase not stated): formation enthalpy -58.2 kJ/mol, or -0.302 eV/atom (298 K).", "Measured on HgS (F-43m): volume 25.05 Å³/atom (diffraction)."], "notes_on_the_results": {"notes": ["DFT reaches this structure both by itself and after a learned potential has taken the relaxation's first steps. No distortion of lower symmetry was looked for, except any that an order of spins or orbitals brings, so the crystal may be unstable against one.", "The crystal's relaxation moved far from the starting structure.", "Through its 3 S, Hg1 shares corners with 10 Hg (Hg–S–Hg 73 to 139°). Through its 5 S, Hg2 shares edges with 3 Hg, and corners with 11 Hg (Hg–S–Hg 73 to 158°).", "The crystal's strongest bonds, judged by their lengths, formed chains before its relaxation, and now form a three-dimensional network. A bond that joins them, Hg–S, has shortened from 3.34 to 2.51 Å.", "The formation energy is relative to solid Hg and orthorhombic S₈.", "The crystal lies 82 meV per atom above another structure of this formula, a measured one (COD 9012082) in space group P3_221. That structure has a formation energy of −0.242 eV per atom and 23.9 Å³ per atom, and is listed with 6 atoms in its primitive cell. On its own mesh of k-points, that structure's gap is 1.7 eV in r²SCAN+rVV10.", "No moments survive from a start with parallel spins.", "The band gap is indirect, from a point near k = (0, 0.47, 0.42) to Γ. The least direct gap lies at Γ. Here k is in the reciprocal axes of the conventional cell."], "on_the_method": {"known_error": "On compounds with a large volume per atom in our tests, it missed measured formation enthalpies by 0.06 eV per atom and volumes by 1.7% on average. Its competing phases and elements may have used any of our builds. Put on one zero, their energies agreed within 0.13 meV per atom in nine of ten, but about one magnetic run in fifty ended in another state."}}, "run_times": {"relaxation_and_ground_state": ["The learned potential PET-MAD, first guess at the structure, which DFT may not use (12 atoms): 17 s on 4 vCPUs (AMD EPYC).", "r²SCAN+rVV10 single point, 6 runs (12 atoms): from 14 s (48 k-points) to 37 s (192 k-points) on 4 vCPUs (AMD EPYC), summing to 2.9 min.", "r²SCAN+rVV10 relaxation, 2 runs (12 atoms): 16 s (72 k-points, 6 steps) and 22 s (30 k-points, 15 steps) on 16 vCPUs (AMD EPYC).", "r²SCAN+rVV10 relaxation, 2 runs (12 atoms): 19 s (36 k-points, 2 steps) and 40 s (16 k-points, 16 steps) on 4 vCPUs (AMD EPYC).", "r²SCAN+rVV10 single point with band energies (12 atoms, 80 k-points, bands at 105 k-points): 16 s on 16 vCPUs (AMD EPYC).", "r²SCAN+rVV10 single point with band energies, 2 runs (12 atoms, 80 k-points): 18 s (bands at 10 k-points) and 28 s (bands at 14 k-points) on 4 vCPUs (AMD EPYC).", "r²SCAN+rVV10+SOC single point with band energies (12 atoms, 48 k-points, bands at 14 k-points): 14 s on 16 vCPUs (AMD EPYC).", "Together these used 38 vCPU-minutes."]}}